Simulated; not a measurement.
{"formula": "SrLa2Se4", "space_group": "I-42d", "property": "dielectric response", "method": {"name": "r²SCAN perturbation theory for the field, and r²SCAN+rVV10 finite displacements for the vibrations, at 0 K", "program": "dft", "known_error": "In our tests against measurements, in r²SCAN, electronic permittivities of main-group and closed-shell compounds were typically 4% too high (65 crystals), and static ones under 20 were 4% off (85, mostly measured at room temperature)."}, "notes": ["The indices and the reflectance, at normal incidence, hold well below the gap and above the vibrations, and the polarisability is by Clausius and Mossotti's relation. A single permittivity is a mean over directions, and the single index and the reflectance follow from the mean electronic permittivity. The principal indices are listed lowest first, and the birefringence is their spread.", "Tensors have x along a and y in the plane of a and b, and a Born tensor is that of the atom at its site's listed position, with a row for each direction of the field.", "The listed frequencies are harmonic, at Γ and transverse, with each degenerate set given once. Stability away from Γ wasn't calculated.", "The static permittivity is for a cell that keeps its shape, so it leaves out any part from a piezoelectric strain.", "The remaining notes are on the crystal's structure and ground state.", "The gap in r²SCAN+rVV10 is typically 20 to 30% too narrow, by our tests."], "caution": "The crystal's structure or ground state is in some doubt; see the notes after the results.", "structure": {"cell": {"a": 9.128, "c": 9.099}, "sites": [["Sr", "4a", 0, 0, 0], ["La", "8d", 0.3712, 0.25, 0.125], ["Se", "16e", 0.0751, 0.1743, 0.3056]], "relaxed_in": "r²SCAN+rVV10", "starting_structure": "a calculated one from the Materials Project"}, "values": {"static_permittivity": 18.6, "electronic_permittivity": 7.43, "ionic_permittivity": 11.2, "refractive_index": 2.73, "principal_refractive_indices": [2.717, 2.731, 2.731], "birefringence": 0.014, "reflectance_below_the_gap": 0.215, "electronic_polarisability_Å3_per_formula_unit": 30.9, "static_permittivity_tensor": [[19.0, 0, 0], [0, 19.0, 0], [0, 0, 17.9]], "electronic_permittivity_tensor": [[7.46, 0, 0], [0, 7.46, 0], [0, 0, 7.38]], "born_charges_e": [{"site": "Sr", "mean": 2.56, "tensor": [[2.42, 0.07, 0], [-0.07, 2.42, 0], [0, 0, 2.83]]}, {"site": "La", "mean": 4.11, "tensor": [[3.95, 0, 0], [0, 4.37, -0.33], [0, -0.37, 4.01]]}, {"site": "Se", "mean": -2.69, "tensor": [[-3.04, 0.11, 0.26], [0.11, -2.33, -0.18], [0.37, -0.07, -2.71]]}], "infrared_active_frequencies_cm-1": [78, 81, 86, 101, 102, 108, 124, 125, 135, 140, 144, 152, 153, 156, 172], "permittivity_that_each_adds": [0.26, 0.04, 0.24, 0.49, 1.19, 0.01, 3.23, 1.69, 1.87, 0.06, 0.07, 1.21, 0.32, 0.47, 0.0], "other_optical_frequencies_cm-1": [76, 82, 85, 108, 108, 113, 122, 145, 148, 152, 158, 162, 165, 175], "highest_polar_longitudinal_frequency_cm-1": 210}, "ground_state": {"method": "r²SCAN+rVV10", "program": "dft", "energy_above_hull_meV_per_atom": 0, "magnetic_order": "none"}, "notes_on_the_results": {"notes": ["Of the 11.2 that the ions add to the mean permittivity, 3.23 comes from the vibration at 124 cm⁻¹ (kinetic energy 56% Se and 38% La), 1.87 from that at 135 cm⁻¹ (45% Se, 27% Sr and 27% La) and 1.69 from that at 125 cm⁻¹ (47% Se, 38% Sr and 14% La). The lowest vibration that adds 0.1 or more is at 78 cm⁻¹ (49% La, 30% Se and 21% Sr), and adds 0.26. The polar vibrations' mean frequency, weighted by what each adds and taken over inverse squares, is 121 cm⁻¹.", "The lowest optical vibration's kinetic energy is 99% La, and the highest one's 98% Se.", "The remaining notes are on the crystal's structure and ground state.", "Learned potentials relaxed some other structures of this formula and put them higher, and DFT didn't calculate them, so one may still be lower."]}, "run_times": {"this_property": ["r²SCAN+rVV10 finite-difference Γ-point phonons with their ground state (14 atoms, 45 k-points): 99 s on 16 vCPUs (AMD EPYC).", "r²SCAN DFPT permittivity and Born charges with their ground state (14 atoms, 45 k-points, further k-points of its own for the field's response): 33 s on 16 vCPUs (Intel Xeon).", "Together these used 35 vCPU-minutes."]}}